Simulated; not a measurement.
{"formula": "La6P2OSe3", "space_group": "C2/m", "property": "relaxed structure and formation energy", "method": {"name": "r²SCAN+rVV10", "program": "dft"}, "notes": ["A learned potential took the relaxation's first steps, and DFT finished it. No distortion of lower symmetry was looked for, except any that an order of spins or orbitals brings, so the crystal may be unstable against one.", "The hull is built from a list of measured and predicted phases of these elements, in the same method. Most of those were relaxed by a learned potential and then loosely by DFT, which in a few left the potential's cell as it was.", "The states at the Fermi level are averaged over about 0.1 eV.", "A label such as La1 counts that element's sites, in the structure's order.", "Our list of phases has no other structure of this formula, so none was compared."], "values": {"formation_energy_eV_per_atom": -2.241, "energy_above_hull_meV_per_atom": 84, "cohesive_energy_eV_per_atom": 5.86, "band_gap_eV": 0.0, "states_at_fermi_level_per_eV_per_atom": 0.26, "unenhanced_sommerfeld_coefficient_mJ_per_K2_per_mol_of_atoms": 0.62, "density_g_per_cm3": 6.11, "volume_Å3_per_atom": 26.0, "magnetic_order": "none", "dimensions_of_bonding": 3, "is_polar": false, "nearest_neighbours_Å": {"La–O": 2.63, "La–P": 2.89, "La–Se": 3.02}, "neighbours": {"La1": "1 O at 2.63 Å, 2 P at 2.92 Å, 3 Se (2 at 3.04 and 1 at 3.20 Å) and 4 La at 3.82 Å [LaOP₂Se₃ octahedron, angles 80 to 98°]", "La2": "3 P (2 at 2.92 and 1 at 2.95 Å) and 3 Se (1 at 3.02 and 2 at 3.03 Å) [LaP₃Se₃ octahedron]", "La3": "2 O at 2.77 Å, 1 P at 2.89 Å, 3 Se (1 at 3.09 and 2 at 3.18 Å) and 5 La (1 at 3.65 and 4 at 3.82 Å) [LaO₂PSe₃ octahedron, angles 82 to 98°]", "P": "6 La (1 at 2.89, 4 at 2.92 and 1 at 2.95 Å)", "O": "6 La (2 at 2.63 and 4 at 2.77 Å)", "Se1": "6 La (2 at 3.02 and 4 at 3.18 Å)", "Se2": "6 La at 3.03 to 3.20 Å"}, "lowest_mixture_of_other_formulas": [{"formula": "La2PSe", "space_group": "R-3m", "share_of_atoms": 0.5, "formation_energy_eV_per_atom": -2.127, "structure_is_from": "Alexandria"}, {"formula": "La3PSe2", "space_group": "C2/m", "share_of_atoms": 0.25, "formation_energy_eV_per_atom": -2.187, "structure_is_by_analogy": true}, {"formula": "La2O2Se", "space_group": "P-3m1", "share_of_atoms": 0.208, "formation_energy_eV_per_atom": -3.43, "structure_is_from": "the Materials Project"}, {"formula": "La", "share_of_atoms": 0.042}], "energy_above_that_mixture_meV_per_atom": 84}, "structure": {"cell": {"a": 18.373, "b": 4.17, "c": 8.437, "beta": 105.13}, "sites": [["La", "4i", 0.1481, 0, 0.0817], ["La", "4i", 0.1697, 0, 0.5761], ["La", "4i", 0.4991, 0, 0.7834], ["P", "4i", 0.3363, 0, 0.6696], ["O", "2a", 0, 0, 0], ["Se", "2c", 0, 0, 0.5], ["Se", "4i", 0.328, 0, 0.162]], "relaxed_in": "r²SCAN+rVV10", "before_relaxation": {"source": "a calculated one from the Alexandria database", "space_group": "C2/m", "cell": {"a": 18.425, "b": 4.175, "c": 8.485, "beta": 105.12}, "sites": [["La", "4i", 0.1493, 0, 0.0832], ["La", "4i", 0.17, 0, 0.5751], ["La", "4i", 0.4988, 0, 0.7814], ["P", "4i", 0.3364, 0, 0.6701], ["O", "2a", 0, 0, 0], ["Se", "2c", 0, 0, 0.5], ["Se", "4i", 0.3285, 0, 0.1626]]}}, "notes_on_the_results": {"notes": ["Through its 2 P, 1 O and 3 Se, La1 shares edges with 12 La, and corners with 6 La (La–O/P/Se–La 171 to 180°). Through its 3 P and 3 Se, La2 shares edges with 12 La, and corners with 6 La (La–P/Se–La 171 to 180°). Through its 1 P, 2 O and 3 Se, La3 shares edges with 12 La, and corners with 6 La (La–O/P/Se–La 176 to 180°).", "The formation energy is relative to double hcp La, black P (measured enthalpies usually start from red P or else from white P, which lies higher), O₂ molecules and trigonal Se.", "No lower state came from starting with parallel or opposed spins."], "on_the_method": {"known_error": "On compounds with a large volume per atom in our tests, it missed measured formation enthalpies by 0.06 eV per atom and volumes by 1.7% on average. Its competing phases and elements may have used any of our builds. Put on one zero, their energies agreed within 0.13 meV per atom in nine of ten, but about one magnetic run in fifty ended in another state."}}, "run_times": {"relaxation_and_ground_state": ["The learned potential PET-MAD, first guess at the structure, which DFT may not use (12 atoms): 15 s on 4 vCPUs (AMD EPYC).", "r²SCAN+rVV10 single point (12 atoms, 36 k-points, spin-polarised): 33 s on 4 vCPUs (Intel Xeon).", "r²SCAN+rVV10 single point, 12 runs: from 5 s (12 atoms, 120 k-points, light settings) to 62 s (24 atoms, 60 k-points, spin-polarised, light settings) on 16 vCPUs, summing to 4.9 min.", "r²SCAN+rVV10 relaxation (12 atoms, 135 k-points, 5 steps): 29 s on 16 vCPUs (Intel Xeon).", "r²SCAN+rVV10 single point with band energies (12 atoms, 160 k-points, bands at 225 k-points): 30 s on 16 vCPUs (Intel Xeon).", "Together these used 97 vCPU-minutes."]}}